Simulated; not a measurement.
{"formula": "CoIrGaAl", "space_group": "F-43m", "property": "magnetic ground state among collinear orders", "method": {"name": "r²SCAN", "program": "dft", "known_error": "On metals of V to Ni other than oxides and halides in our tests, it told rightly whether a magnet has a net moment or is an antiferromagnet in 82 of 96, made strong magnets' net moments 14% too large on average, and gave moments to 13 of 22 that have no magnetic order. Its competing phases and elements may have used any of our builds. Put on one zero, their energies agreed within 0.13 meV per atom in nine of ten, but about one magnetic run in fifty ended in another state."}, "notes": ["The moments are spins alone, and a site's is that within a sphere whose radius is about 0.4 of its atom's shortest bond.", "The values with spin–orbit coupling rest on a further run, with no atom moved and the spins started along c. All the others leave it out.", "r²SCAN puts the magnetic metals Cr, Fe and Co too low in energy beside many of their compounds, so one that has been made can seem unstable, most of all where that element is among its competing phases.", "Plain r²SCAN's moments in the antiferromagnetic metals that we tested were about right where the measured ones are large, but 1 to 2 μB too high where those are about 2 μB or less. Plain r²SCAN also gives moments, small or large, to many metals that have no magnetic order."], "caution": "Some of these results are doubtful; see the notes after them.", "values": {"magnetic_order": "antiferromagnetic", "kind_of_order_is_decided_in_this_method": true, "net_moment_μB_per_formula_unit": 0.0, "site_moments_μB": {"Co": [1.09, -1.09]}, "with_spin_orbit": {"sizes_of_spin_moments_μB": {"Co": 1.07}}, "without_it_on_the_same_k_points": {"sizes_of_spin_moments_μB": {"Co": 1.08}}, "list_of_orders": [{"order": "the ground state's order (spins opposed in 2/3 of the Co–Co pairs at 4.17 Å and none at 5.89 Å)", "energy_meV_per_magnetic_atom": -83}, {"order": "spins opposed in 2/3 of the Co–Co pairs at 4.17 Å and 1/3 at 5.89 Å", "energy_meV_per_magnetic_atom": -75}, {"order": "parallel spins (0.9 μB on Co)", "energy_meV_per_magnetic_atom": 0}, {"order": "spins opposed in half of the Co–Co pairs at 4.17 Å and all at 5.89 Å", "energy_meV_per_magnetic_atom": 67}]}, "structure": {"cell": {"a": 5.897}, "sites": [["Co", "4a", 0, 0, 0], ["Ir", "4b", 0.5, 0.5, 0.5], ["Ga", "4c", 0.25, 0.25, 0.25], ["Al", "4d", 0.75, 0.75, 0.75]], "relaxed_in": "r²SCAN", "starting_structure": "a calculated one from the Alexandria database"}, "ground_state": {"method": "r²SCAN", "program": "dft", "energy_above_hull_meV_per_atom": 37}, "notes_on_the_results": {"notes": ["By their coarse meshes of k-points, the list's energies can be several meV off.", "Spins are opposed in 2/3 of the Co–Co pairs at 4.17 Å and in none at 5.90 Å. The spins form alternating (100) layers, 2.9 Å apart.", "This is the lowest state found from five collinear starts. The list's distances and energies, per Co, are from rougher runs with fewer k-points, on the structure relaxed from parallel spins. With the two compared states relaxed and with the full k-points, this state lies 83 meV per Co below parallel spins. The list leaves out the state without moments, which lies at +67."]}}